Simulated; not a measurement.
{"formula": "Cs2AgScF6", "space_group": "Fm-3m", "property": "relaxed structure and formation energy", "method": {"name": "r²SCAN", "program": "dft", "known_error": "On oxides and halides in our tests, it missed measured formation enthalpies by 0.07 eV per atom and volumes by 1% on average. Its competing phases and elements may have used any of our builds. Put on one zero, their energies agreed within 0.13 meV per atom in nine of ten, but about one magnetic run in fifty ended in another state."}, "notes": ["A learned potential took the relaxation's first steps, and DFT finished it. No distortion of lower symmetry was looked for, except any that an order of spins or orbitals brings, so the crystal may be unstable against one.", "The hull is built from a list of measured and predicted phases of these elements, in the same method. Most of those were relaxed by a learned potential and then loosely by DFT, which in a few left the potential's cell as it was.", "In our tests the cohesive energies of 22 transition metals missed by 0.4 eV per atom on average, and a compound carries its elements' errors in proportion.", "The formation energy is relative to bcc Cs, fcc Ag, hcp Sc (ferromagnetic in r²SCAN, unlike the real metal; the moments lower that metal by about 40 meV per Sc atom) and F₂ molecules.", "Our list of phases has no other structure of this formula, so none was compared.", "The relaxed crystal is itself among the listed phases, one from the Materials Project.", "r²SCAN puts Cu's and Ag's filled d levels too high, so such a compound's gap is typically 1 to 2 eV too narrow, and can close."], "structure": {"cell": {"a": 8.973}, "sites": [["Cs", "8c", 0.25, 0.25, 0.25], ["Ag", "4a", 0, 0, 0], ["Sc", "4b", 0.5, 0.5, 0.5], ["F", "24e", 0.2745, 0, 0]], "relaxed_in": "r²SCAN", "before_relaxation": {"source": "a calculated one from the Materials Project", "space_group": "Fm-3m", "cell": {"a": 9.143}, "sites": [["Cs", "8c", 0.25, 0.25, 0.25], ["Ag", "4a", 0, 0, 0], ["Sc", "4b", 0.5, 0.5, 0.5], ["F", "24e", 0.276, 0, 0]]}}, "values": {"formation_energy_eV_per_atom": -3.212, "energy_above_hull_meV_per_atom": 0, "cohesive_energy_eV_per_atom": 4.57, "band_gap_eV": 4.26, "gap_is_direct": false, "least_direct_gap_eV": 4.48, "density_g_per_cm3": 4.9, "volume_Å3_per_atom": 18.06, "magnetic_order": "none", "dimensions_of_bonding": 3, "is_polar": false, "nearest_neighbours_Å": {"Sc–F": 2.02, "Ag–F": 2.46, "Cs–F": 3.18}, "neighbours": {"Cs": "12 F at 3.18 Å [CsF₁₂ cuboctahedron]", "Ag": "6 F at 2.46 Å [AgF₆ octahedron]", "Sc": "6 F at 2.02 Å [ScF₆ octahedron]", "F": "1 Sc at 2.02 Å, 1 Ag at 2.46 Å (Sc–F–Ag 180°) and 4 Cs at 3.18 Å"}, "shortest_distances_of_other_pairs_Å": {"Cs–Ag": 3.89, "Cs–Sc": 3.89}, "lowest_mixture_of_other_formulas": [{"formula": "Cs2ScF5", "space_group": "Pnma", "share_of_atoms": 0.8, "formation_energy_eV_per_atom": -3.702, "structure_is_by_analogy": true}, {"formula": "AgF", "space_group": "P6_3/mmc", "share_of_atoms": 0.2, "formation_energy_eV_per_atom": -1.159, "structure_is_from": "our own calculations"}], "energy_above_that_mixture_meV_per_atom": -19}, "notes_on_the_results": {"notes": ["Through its 6 F, Ag shares corners with 6 Sc. Through its 6 F, Sc shares corners with 6 Ag. That count leaves out Cs.", "The AgF in the mixture lies 20 meV per atom below a measured form, which is in space group Fm-3m (COD 9008598).", "No moments survive from a start with parallel spins.", "The band gap is indirect, from L to Γ. The least direct gap lies at Γ."]}, "run_times": {"relaxation_and_ground_state": ["The learned potential PET-MAD, first guess at the structure, which DFT may not use (10 atoms): 10 s on 4 vCPUs (AMD EPYC).", "r²SCAN single point, 2 runs (10 atoms): 4 s (4×4×4 k-mesh, spin-polarised) and 7 s (6×6×6 k-mesh) on 4 vCPUs.", "r²SCAN relaxation (10 atoms, 4×4×4 k-mesh, 4 steps): 6 s on 4 vCPUs (Intel Xeon 6975P-C).", "r²SCAN single point with band energies, 2 runs (10 atoms, 4×4×4 k-mesh): 4 s (bands at 32 k-points) and 6 s (bands at 12 k-points) on 4 vCPUs (Intel Xeon 6975P-C).", "Together these used 2.5 vCPU-minutes."]}}